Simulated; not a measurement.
{"formula": "Ta2NbO7F", "space_group": "Cmmm", "property": "refractive index and optical absorption", "method": {"name": "r²SCAN by independent particles, moved to HSE06's gap, without excitons, local fields, phonons or spin–orbit coupling", "program": "dft", "known_error": "In our tests on 54 crystals with direct gaps over 1.2 eV, it missed the refractive index measured below the gap by 3% on average, while Abbe numbers were about a quarter too high, and absorption near the edge was often only half the measured."}, "notes": ["The onsets share the error of HSE06's gap. In our tests on 25 oxides of early transition metals to which it gave 2 to 4 eV, HSE06 missed the measured gap, mostly an edge of absorption, by 0.4 eV on average, and was usually too wide.", "Coordinates of k are in the reciprocal axes of the conventional cell.", "The remaining notes are on the crystal's structure and ground state.", "The gap in r²SCAN is typically 20 to 30% too narrow, by our tests."], "structure": {"cell": {"a": 6.445, "b": 10.713, "c": 3.842}, "sites": [["Ta", "4i", 0, 0.3019, 0], ["Nb", "2a", 0, 0, 0], ["O", "2d", 0, 0, 0.5], ["O", "4j", 0, 0.3147, 0.5], ["O", "8p", 0.1913, 0.1464, 0], ["F", "2b", 0.5, 0, 0]], "relaxed_in": "r²SCAN", "starting_structure": "a calculated one, made by putting other elements into a structure from the Materials Project or the Crystallography Open Database and relaxing it with the learned potential PET-OMat"}, "values": {"refractive_index_at_long_wavelengths": 2.21, "electronic_permittivity": 4.9, "refractive_index_at_589_nm": 2.3, "refractive_index_at_589_nm_by_polarisation": {"along a": 2.13, "along b": 2.15, "along c": 2.58}, "birefringence_at_long_wavelengths": 0.382, "birefringence_at_589_nm": 0.455, "abbe_number": 20, "onset_of_direct_absorption_at_1_per_μm_eV": 4.03, "onset_above_band_gap_eV": 0.82, "onset_of_direct_absorption_at_10_per_μm_eV": 4.28, "direct_absorption_at_589_nm_per_μm": 0, "efficiency_of_an_ideal_solar_cell_0.5_μm_thick_by_direct_absorption_percent": 0.0}, "ground_state": {"method": "r²SCAN", "program": "dft", "energy_above_hull_meV_per_atom": 11, "magnetic_order": "none"}, "notes_on_the_results": {"notes": ["Every transition is moved up by 0.91 eV, which makes the least direct gap 3.86 eV, as in HSE06. The band gap in HSE06 is 3.22 eV, and without phonons nothing is absorbed between the two.", "The transition across r²SCAN's least direct gap, at the zone-boundary point k = (0, 1, 0), is forbidden or nearly so: its Kane energy 2|p|²/m is under 0.01 eV. The first transition at that point whose mean Kane energy is 1 eV or more lies 0.26 eV higher.", "Some polarisation reaches 1 per μm at 4.01 eV, and at 4.16 eV all of them do, a spread of 0.15 eV. By axis, it is first reached at 4.13 eV along a, 4.16 eV along b and 4.01 eV along c.", "Up to 11 eV, the mean ε₂, smoothed, has peaks of 5.5 at 5.5 eV, 5.4 at 6.5 eV, 5.4 at 7.2 eV and 4.3 at 8.5 eV."]}, "run_times": {"this_property": ["HSE06 single point with band energies (11 atoms, 90 k-points, bands at 6 k-points): 19 s on 16 vCPUs (AMD EPYC).", "r²SCAN single point with independent-particle optics, 2 runs (11 atoms, 120 k-points): 14 s (1 k-point for the optics, 33 empty bands) and 3.5 min (46 empty bands) on 4 vCPUs (AMD EPYC).", "Together these used 20 vCPU-minutes."]}}